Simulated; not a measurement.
{"formula": "Sr4Cr3O10", "space_group": "I4/mmm", "property": "dielectric response", "method": {"name": "r²SCAN+U (U = 1 eV on Cr) finite displacements for the vibrations and the Born charges, by forces and Berry phases, and HSE06 perturbation theory for the electronic permittivity, at 0 K, in its magnetic order and averaged over that order's domains", "program": "dft", "known_error": "In our tests of this method on magnetic insulators in which HSE06 gave a value, most of them with a U, the electronic permittivity was typically 5% from the measured one (12 crystals, whose mean errors reached 10%), and the static one typically 7% (15, many measured at room temperature, whose mean errors reached 21%)."}, "notes": ["Those differ slightly, which adds to the error of any difference between the runs, and can by itself fail a check.", "Perturbation theory here doesn't take r²SCAN with spin, so the electronic permittivity is HSE06's, on the same structure.", "The indices and the reflectance, at normal incidence, hold well below the gap and above the vibrations, and the polarisability is by Clausius and Mossotti's relation. A single permittivity is a mean over directions, and the single index and the reflectance follow from the mean electronic permittivity. The principal indices are listed lowest first, and the birefringence is their spread.", "Tensors have x along a and y in the plane of a and b, and a Born tensor is that of the atom at its site's listed position, with a row for each direction of the field. An element's sites are numbered in the structure's order.", "The listed frequencies are harmonic, at Γ and transverse, with each degenerate set given once. Stability away from Γ wasn't calculated.", "The remaining notes are on the crystal's structure and ground state.", "r²SCAN+U can choose the wrong magnetic order, or give one to a crystal that really has none."], "caution": "Some of these results are doubtful; see the notes after them.", "structure": {"cell": {"a": 3.858, "c": 27.245}, "sites": [["Sr", "4e", 0, 0, 0.2998], ["Sr", "4e", 0, 0, 0.4324], ["Cr", "2a", 0, 0, 0], ["Cr", "4e", 0, 0, 0.1383], ["O", "4c", 0, 0.5, 0], ["O", "4e", 0, 0, 0.0685], ["O", "4e", 0, 0, 0.2074], ["O", "8g", 0, 0.5, 0.1374]], "relaxed_in": "r²SCAN+U (U = 1 eV on Cr)", "starting_structure": "a calculated one from the Open Quantum Materials Database"}, "values": {"static_permittivity": 30.8, "electronic_permittivity": 5.65, "ionic_permittivity": 25.1, "refractive_index": 2.38, "principal_refractive_indices": [2.33, 2.33, 2.467], "birefringence": 0.137, "reflectance_below_the_gap": 0.166, "electronic_polarisability_Å3_per_formula_unit": 29.4, "static_permittivity_tensor": [[35.1, 0, 0], [0, 35.1, 0], [0, 0, 22.2]], "electronic_permittivity_tensor": [[5.43, 0, 0], [0, 5.43, 0], [0, 0, 6.09]], "born_charges_e": [{"site": "Sr1", "mean": 3.15, "tensor": [[2.38, 0, 0], [0, 2.38, 0], [0, 0, 4.68]]}, {"site": "Sr2", "mean": 2.03, "tensor": [[2.53, 0, 0], [0, 2.53, 0], [0, 0, 1.03]]}, {"site": "Cr1", "mean": 5.11, "tensor": [[6.52, 0, 0], [0, 6.52, 0], [0, 0, 2.28]]}, {"site": "Cr2", "mean": 6.29, "tensor": [[6.57, 0, 0], [0, 6.57, 0], [0, 0, 5.75]]}, {"site": "O1", "mean": -2.62, "tensor": [[-1.71, 0, 0], [0, -5.57, 0], [0, 0, -0.6]]}, {"site": "O2", "mean": -2.01, "tensor": [[-1.91, 0, 0], [0, -1.91, 0], [0, 0, -2.21]]}, {"site": "O3", "mean": -3.55, "tensor": [[-1.93, 0, 0], [0, -1.93, 0], [0, 0, -6.8]]}, {"site": "O4", "mean": -2.92, "tensor": [[-1.71, 0, 0], [0, -5.55, 0], [0, 0, -1.49]]}], "infrared_active_frequencies_cm-1": [94, 156, 172, 180, 191, 258, 272, 290, 317, 328, 365, 496, 497, 505, 533, 613], "permittivity_that_each_adds": [0.05, 0.03, 1.55, 2.74, 1.13, 2.73, 0.33, 9.83, 0.64, 1.26, 2.7, 1.0, 0.05, 0.14, 0.92, 0.03], "other_optical_frequencies_cm-1": [80, 124, 146, 184, 196, 223, 265, 318, 324, 337, 342, 345, 459, 516, 601, 623], "highest_polar_longitudinal_frequency_cm-1": 761}, "ground_state": {"method": "r²SCAN+U", "program": "dft", "energy_above_hull_meV_per_atom": 20, "magnetic_order": "antiferromagnetic"}, "notes_on_the_results": {"notes": ["For one entry of the Born tensor of the site Cr1, r²SCAN+U gives 2.28 e and HSE06 gives 5.86 e. So large a difference is rare in our runs, and either calculation's Born charges may be far off, as may any figure that rests on them.", "Of the 25.1 that the ions add to the mean permittivity, 9.83 comes from the vibration at 290 cm⁻¹ (kinetic energy 58% O and 42% Cr), 2.74 from that at 180 cm⁻¹ (40% Sr, 33% Cr and 27% O) and 2.73 from that at 258 cm⁻¹ (83% O and 17% Cr). The lowest vibration that adds 0.1 or more is at 172 cm⁻¹ (49% Cr, 33% Sr and 18% O), and adds 1.55. The polar vibrations' mean frequency, weighted by what each adds and taken over inverse squares, is 258 cm⁻¹.", "The lowest optical vibration's kinetic energy is 62% Sr, 23% Cr and 15% O, and the highest one's 84% O and 16% Cr.", "Where the gap without exact exchange is narrow or closed, as it is here, HSE06's electronic permittivity can be far off.", "Whether it has a gap depends on its magnetic state, since it is a metal in at least one other that was tried.", "The structure's symmetry forbids piezoelectricity.", "For comparison, the crystal was relaxed again and calculated wholly in PBEsol, with a U of 2.8 eV on Cr. Its volume there is 1.5% smaller, and its space group is Cmce. That gives a mean electronic permittivity of 8.09 and a static one of 30.7, with the lowest vibration at 78 cm⁻¹. That relaxation, and any run in PBEsol with phonons or Berry phases, count in this record's times, but not in its values.", "The remaining notes are on the crystal's structure and ground state.", "In our tests on oxides of tetravalent or pentavalent Cr, so narrow a gap in r²SCAN with a U was typically a quarter of HSE06's. So it may be several times too narrow, though the only one that we could set against measurement was too wide."]}, "run_times": {"this_property": ["r²SCAN+U finite-difference Γ-point phonons with their ground state (34 atoms, 100 k-points, spin-polarised): 1.7 h on 16 vCPUs (AMD EPYC).", "r²SCAN+U single point with Berry-phase polarisation, 23 runs (34 atoms, 7×7×7 k-mesh, spin-polarised): 5.4 to 28 min each on 32 vCPUs, summing to 4.8 h.", "HSE06 single point (34 atoms, 20 k-points, spin-polarised): 10 min on 16 vCPUs (AMD EPYC).", "HSE06 DFPT permittivity and Born charges with their ground state (34 atoms, 20 k-points, spin-polarised): 46 min on 32 vCPUs (AMD EPYC).", "PBEsol+U single point, 4 runs (34 atoms, 36 k-points, spin-polarised): 29 to 92 s each on 4 vCPUs (AMD EPYC), summing to 3.3 min.", "PBEsol+U single point, 5 runs (34 atoms, spin-polarised): from 18 s (36 k-points) to 50 s (160 k-points) on 16 vCPUs (AMD EPYC), summing to 2.5 min.", "PBEsol+U search for the lowest filling of the orbitals, 2 runs (34 atoms, 9 k-points, spin-polarised, light settings): 3.6 to 7.0 min each on 4 vCPUs (AMD EPYC).", "PBEsol+U single point (34 atoms, 36 k-points, spin-polarised): 44 s on 4 vCPUs (AMD EPYC).", "PBEsol+U single point (34 atoms, 36 k-points, spin-polarised): 44 s on 16 vCPUs (AMD EPYC).", "PBEsol+U relaxation, 4 runs (34 atoms, spin-polarised): from 26 s (60 k-points, 2 steps) to 56 s (60 k-points, 5 steps) on 16 vCPUs (AMD EPYC), summing to 2.7 min.", "PBEsol+U single point with band energies, 2 runs (34 atoms, 100 k-points, spin-polarised): 49 s (bands at 41 k-points) and 67 s (bands at 127 k-points) on 16 vCPUs (AMD EPYC).", "PBEsol+U DFPT Γ-point phonons, permittivity and Born charges with their ground state (34 atoms, 100 k-points, 120-point k-mesh for the field's response in a reduced basis, spin-polarised): 3.7 h on 32 vCPUs (AMD EPYC).", "Together these used 329 vCPU-hours."]}}